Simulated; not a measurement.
{"property": "capture of carriers at a defect's level", "host": "β-Ga₂O₃", "formula": "Ga2O3", "space_group": "C2/m", "defect": "Zn on a site of Ga next to Zn on a site of Ga", "symbol": "Zn_Ga–Zn_Ga", "level": "(-1/-2)", "lies_on": "site 1 of Ga's 2 kinds (4 O at a mean 1.84 Å in the crystal) and site 1 of Ga's 2 kinds (4 O at a mean 1.84 Å in the crystal)", "method": "Every value is calculated by DFT, and not measured, in our plane-wave PAW DFT code. Each is under its method's name: the screened hybrid HSE06; DD-r²SCAN, which is r²SCAN with a share of 1/ε∞ = 0.265 of unscreened exact exchange; the middle-range hybrid HISS; or plain r²SCAN, whose gap is too narrow. The cell has 170 sites, on r²SCAN's lattice, with one mean-value k-point and smooth cutoffs centred on 510 eV (HSE06 and HISS) and 540 eV (DD-r²SCAN and r²SCAN). Each charge's start came from a search of many sites, shapes and spins in r²SCAN and HSE06, on an earlier build. HSE06 relaxed those starts. To find two states that a downhill path joins, one charge's structure is then given the other charge and relaxed. Each method relaxed both states at those spins, and followed each along the line through the minima, with closed shells kept unpolarised. Lower electronic states were searched for at both minima's structures, and not at the other points. The points take a looser SCF tolerance than the default, which moved a test's energy by under 0.2 meV. Where the carrier leaves its orbital on the defect, the difference of the two curves is extended as a straight line. Levels have Kumagai and Oba's correction (Phys. Rev. B 89, 195205), and count from that method's own band edges. The ions beyond the cell are added, as a second vibration that a point charge displaces, to the relaxation energies, Huang–Rhys factors, light, barriers and cross-sections. Cross-sections follow Alkauskas, Yan and Van de Walle (Phys. Rev. B 90, 075202), on each method's anharmonic curves. All take HSE06's electron–phonon coupling with the bands within 26 meV of the edge, uncorrected for the cell's charge, and a point charge's Sommerfeld factor at HSE06's harmonic mean mass. That analysis is by our own code. There is no spin–orbit coupling, dispersion term, vibrational entropy or narrowing of the gap by vibrations.", "lab_check": {"result": "This kind missed most of the marks that were set before it was compared with measurements. Only its levels passed. The figures are HSE06's, mostly for Si, Ge and GaN, and no gate oxide or silicon nitride was checked.", "levels": "Passed in HSE06 and DD-r²SCAN, and missed in the other two. 55 of 57 were found, and missed by 0.13 eV on average (10% of the gap), and by up to 0.67. DD-r²SCAN's missed by 0.13, HISS's by 0.18 and r²SCAN's by 0.28. Differences within a host missed by 0.14 eV, which is 90% of their mean size, though those over 0.2 eV had the right sign in 93% of pairs. The only three in oxides (Ga₂O₃ and ZnO) were all about 0.4 eV too shallow (34 to 71% of their depth). HSE06's gaps of GaN and AlN are 8% too narrow, and the other hybrids' 5 to 16% too wide. Oxides' gaps may be further off.", "relaxation_energies": "Missed. 20 were too large by 0.17 eV on average (53% of the measured mean), as an offset and not a factor, and the other hybrids' were larger still. In GaN about 0.07 eV of that comes from how the measured ones are defined. Changes within a host were good to 28%, and those over 0.1 eV had the right sign in 96% of pairs. Ten phonon energies were 37% too low, largely as they leave out the ions beyond the cell.", "light": "Missed. All 16 energies were too low, by 0.45 eV on average (17%; DD-r²SCAN's missed by 12% and HISS's by 11%) and by up to 1.3 in ZnO, though changes over 0.2 eV within a host all had the right sign. Ten widths in GaN were within 11% on average, but their order was unreliable.", "cross_sections": "Missed badly. 30 of 44 got a value. The 16 that release under three times their relaxation energy were off by a median factor of 10, and by up to 10⁵. The other 14 were off by a median factor of about 6,000, and by up to 10¹⁰ or more, nearly all too low, as were all 7 at attractive centres.", "barriers": "Missed. The cross-sections' own had a value for only 11, which missed by 0.02 eV on average, or as much as their size. Of the 16 classical barriers on the curves, 8 were under 0.1 eV, and the rest were 0.12 to 2.3 eV. So a high barrier or a small cross-section here doesn't show that the real capture is slow."}, "known_error": "A random sample, of 69 levels of 25 defects, was repeated in HSE06 in a cell about twice as large, at one k-point. In gaps over 2 eV the levels moved by 0.3% of the gap on average, the relaxation energies by 1.5% of their mean and the barriers by 5% of theirs. In narrower gaps those were 1.3%, 7% and 27%, the last mostly in a few cases. Cross-sections typically moved under twofold, but at worst by over 10⁵ (in Ge). By the later, fuller set of those repeats, about one in nine distances between the minima, and one in seven Huang–Rhys factors, moved by 10% or more. Searching 26 crossings in all coordinates changed their barriers by about 20% of their mean, and lowered 5 by over 0.1 eV. In a small cell, VASP's HSE06 repeated 172 sums of the two relaxation energies to 0.3% of their mean in the wider gaps, and to 0.5% in the narrower. In one more it ended in another electronic state, and was 55% higher. A barrier that rests on an extended curve is rough. Searching 61 defects again, with three times the random moves, found a lower state at 7 of their 183 stable charges (4%).", "definitions": "Q is the mass-weighted distance along the straight line from the higher charge's minimum (x = 0) to the lower's (x = 1). A charge's relaxation energy is its energy at the other's structure above its own minimum. Its phonon energy is from the cell's curvature along Q about that minimum, and its Huang–Rhys factor counts the phonons in its relaxation. A barrier on the curves is the least classical energy at which the two states meet, with the carrier at its band's edge. Tunnelling or a crossing off the line can make a real activation energy far lower, and a repulsive centre's field adds to it. Marcus's is (released − λ)²/4λ, for the mean relaxation energy λ, where the two are within twofold. A capture is inverted if it releases more than the final charge's relaxation energy. Light's energies are vertical ones, between the level and that band's edge. They're given where they lie in the gap and both charges keep the carrier on the defect, and don't show that it glows. A width is at half height, for a Gaussian. It takes one vibration along the line for all those in the cell, and so is narrower than they would give wherever soft and stiff ones both take part. A cross-section is for direct capture by many phonons alone, into one final structure, and is the coefficient over √(3kT/m), with the density-of-states mass. It leaves out capture through excited or hydrogen-like states, other vibrations, Auger capture and light, so a real one can be far larger. The carrier is taken to be in its band, though many oxides trap holes by themselves. A host's atom between the sites, with an empty site beside it, has sometimes just swung aside by about 1 Å, with its bonds whole. A small v is a vacancy.", "notes_with_values_in_HSE06_unless_they_name_another_method": ["In this host HSE06 traps a hole with no defect, about 0.24 eV from its band's edge. So a defect binds one only by as much as its level is deeper than that.", "Some of these results are doubtful; see the notes after them."], "band_gap_eV": {"HSE06": 4.21, "DD-r²SCAN": 5.54, "HISS": 5.39, "r²SCAN": 3.02}, "level_above_valence_band_eV": {"HSE06": 1.55, "DD-r²SCAN": 2.22, "HISS": 1.99, "r²SCAN": 0.9}, "distance_between_the_minima_u½Å": {"HSE06": 2.42, "DD-r²SCAN": 2.46, "HISS": 2.53, "r²SCAN": 1.9}, "longest_move_of_an_atom_Å": {"HSE06": 0.29, "DD-r²SCAN": 0.29, "HISS": 0.3, "r²SCAN": 0.21}, "part_of_each_relaxation_energy_from_ions_beyond_the_cell_eV": 0.3, "states": [{"charge": -1, "net_spin_μB": 1, "structure_in_HSE06": "One Zn lies on a 4-fold site of Ga, with 4 O at 1.90 to 1.99 Å. One Zn lies on a 4-fold site of Ga, with 4 O at 1.91 to 1.99 Å. Those two atoms are 3.60 Å apart.", "relaxation_energy_eV": {"HSE06": 0.94, "DD-r²SCAN": 1.17, "HISS": 1.25, "r²SCAN": 0.5}, "phonon_energy_meV": {"HSE06": 39, "DD-r²SCAN": 41, "HISS": 42, "r²SCAN": 26}, "Huang_Rhys_factor": {"HSE06": 20.0, "DD-r²SCAN": 25.0, "HISS": 27.0, "r²SCAN": 11.0}}, {"charge": -2, "net_spin_μB": 0, "structure_in_HSE06": "One Zn lies on a 4-fold site of Ga, with 4 O at 1.92 to 1.96 Å. One Zn lies on a 4-fold site of Ga, with 4 O at 1.92 to 1.96 Å. Those two atoms are 3.56 Å apart.", "relaxation_energy_eV": {"HSE06": 1.51, "DD-r²SCAN": 1.62, "HISS": 1.74, "r²SCAN": 1.0}, "phonon_energy_meV": {"HSE06": 38, "DD-r²SCAN": 39, "HISS": 40, "r²SCAN": 38}, "Huang_Rhys_factor": {"HSE06": 36.0, "DD-r²SCAN": 38.0, "HISS": 40.0, "r²SCAN": 22.0}}], "electron_capture": {"reaction": "Zn_Ga–Zn_Ga(-1) + e⁻ → Zn_Ga–Zn_Ga(-2)", "centre": "repulsive", "energy_released_eV": {"HSE06": 2.66, "DD-r²SCAN": 3.32, "HISS": 3.4, "r²SCAN": 2.12}, "Marcus's_barrier_eV": {"HSE06": 0.42, "DD-r²SCAN": 0.67, "HISS": 0.61}, "emitted_light_eV": {"HSE06": 1.15, "DD-r²SCAN": 1.7, "HISS": 1.66, "r²SCAN": 1.12}, "its_width_at_0_K_eV": {"HSE06": 0.71, "DD-r²SCAN": 0.74, "HISS": 0.77, "r²SCAN": 0.63}, "absorbed_light_that_frees_the_carrier_eV": {"HSE06": 3.6, "DD-r²SCAN": 4.49, "HISS": 4.65, "r²SCAN": 2.62}, "doubts_on_the_cross_section": "The coupling along the line is very weak, as it is where symmetry forbids it, so other vibrations, or a band just past the edge, may carry the capture.", "direct_multiphonon_cross_section_at_300_K_cm²": {"HSE06": 1.9e-22, "DD-r²SCAN": 5.8e-24, "HISS": 1.2e-23, "r²SCAN": 1.8e-22}, "its_range_among_the_hybrids_in_decades": 1.5, "in_HSE06": {"coupling_eV_per_u½Å": 0.0011, "coupling_taken_at": "Zn_Ga–Zn_Ga(-1)", "Sommerfeld_factor_at_300_K": 0.029, "coefficient_at_300_K_cm³_per_s": 4.4e-15, "cross_section_cm²": {"150 K": 2.4e-23, "450 K": 7.1e-22}, "its_activation_energy_near_300_K_eV": 0.08}}, "hole_capture": {"reaction": "Zn_Ga–Zn_Ga(-2) + h⁺ → Zn_Ga–Zn_Ga(-1)", "centre": "attractive", "energy_released_eV": {"HSE06": 1.55, "DD-r²SCAN": 2.22, "HISS": 1.99, "r²SCAN": 0.9}, "barrier_rests_on_an_extended_curve_in": "DD-r²SCAN, HISS and r²SCAN", "barrier_on_the_curves_eV": {"HSE06": "not found, as the level stops moving", "DD-r²SCAN": "0.2 to 0.4, by where the extension begins"}, "Marcus's_barrier_eV": {"HSE06": 0.02, "DD-r²SCAN": 0.12, "HISS": 0.04}, "emitted_light_eV": {"HSE06": 0.61, "DD-r²SCAN": 1.05, "HISS": 0.74, "r²SCAN": 0.41}, "its_width_at_0_K_eV": {"DD-r²SCAN": 0.47, "HISS": 0.5}, "absorbed_light_that_frees_the_carrier_eV": {"HSE06": 3.06, "DD-r²SCAN": 3.84, "HISS": 3.73, "r²SCAN": 1.9}, "doubts_on_the_cross_section": "An attractive centre often captures much faster through its hydrogen-like states. A value over 1.1e-14 cm² passes what s-wave scattering allows at 300 K, so it only shows that the capture is very fast.", "direct_multiphonon_cross_section_at_300_K_cm²": {"HISS": 2.3e-14, "r²SCAN": 8.2e-14}, "in_HSE06": {"coupling_eV_per_u½Å": 0.023, "coupling_taken_at": "Zn_Ga–Zn_Ga(-1)", "Sommerfeld_factor_at_300_K": 56.0}}, "agreement_between_methods": {"the_level_lies": {"in the gap's lower half": "HSE06, DD-r²SCAN, HISS and r²SCAN"}, "the_lower_barrier_on_the_curves_is": {"the hole's": "HISS", "neither, within 0.05 eV or both too high": "r²SCAN"}, "the_electron's_capture_is": {"inverted": "HSE06, DD-r²SCAN, HISS and r²SCAN"}, "the_hole's_capture_is": {"inverted": "HSE06, DD-r²SCAN, HISS and r²SCAN"}, "range_of_λ_among_the_hybrids_as_percent_of_its_mean": 20}, "atoms_in_HSE06": {"orbital_that_takes_the_carrier": "By Löwdin's projections at x = 0.5 and one k-point, which can make like atoms differ, it has 40% on O8 (mostly p) and 40% on O7 (mostly p), and 1% on the half of the atoms that is furthest from the defect.", "bonds_and_near_distances_that_change_most_Å_from_-1_to_-2": ["O7–O8 2.27 → 2.84", "O7–Ga3 1.991 → 1.875", "Ga4–O8 1.989 → 1.873", "O8–Zn1 1.991 → 1.921", "O7–Zn2 1.991 → 1.921", "Ga2–O7 1.863 → 1.796", "Ga1–O8 1.863 → 1.796"], "columns": "atom | place at x = 0, in Å from the defect's middle | move to x = 1, in Å | moments at x = 0 and 1, in μB | Bader charges likewise", "nearest_atoms": ["Zn1 | 0.74 0.00 1.64 | -0.05 0.03 0.00 | 0.01 0.00 | 1.35 1.34", "Zn2 | -0.74 0.00 -1.64 | 0.04 0.04 0.01 | 0.01 0.00 | 1.35 1.34", "O1 | 1.17 0.04 3.50 | 0.02 -0.01 0.01 | 0.01 0.00 | -1.33 -1.33", "O2 | -1.17 0.04 -3.50 | -0.02 -0.01 -0.01 | 0.01 0.00 | -1.33 -1.33", "O3 | -0.35 -1.54 1.37 | -0.01 -0.01 0.01 | 0.00 0.00 | -1.33 -1.33", "O4 | 0.36 -1.54 -1.36 | 0.00 0.00 0.00 | 0.00 0.00 | -1.33 -1.33", "O5 | 2.13 0.04 0.30 | -0.02 -0.01 -0.01 | 0.00 0.00 | -1.33 -1.34", "O6 | -2.13 0.04 -0.29 | 0.02 -0.01 0.01 | 0.00 0.00 | -1.33 -1.34", "O7 | 0.28 1.62 -1.10 | 0.08 0.00 -0.27 | 0.45 0.00 | -1.04 -1.33", "O8 | -0.28 1.62 1.10 | -0.08 -0.01 0.27 | 0.46 0.00 | -1.04 -1.33", "Ga1 | 0.72 3.10 1.63 | -0.05 -0.04 0.02 | 0.01 0.00 | 1.97 1.97", "Ga2 | -0.73 3.10 -1.63 | 0.05 -0.04 -0.02 | 0.01 0.00 | 1.97 1.97", "Ga3 | 2.26 1.53 -1.01 | -0.06 0.00 -0.04 | 0.00 0.00 | 2.04 2.04", "Ga4 | -2.27 1.53 1.01 | 0.06 0.00 0.04 | 0.00 0.00 | 2.04 2.04", "O9 | 2.51 3.06 -2.19 | 0.09 0.03 -0.01 | 0.01 0.00 | -1.34 -1.34"]}, "curves_in_HSE06": {"columns": "x | Q in u½Å | the cell's energy in eV above its own minimum, of Zn_Ga–Zn_Ga(-1) | of Zn_Ga–Zn_Ga(-2). Brackets mark a point that the curve leaves out, as one charge's electrons are changing their state there or before it, and a dash one that wasn't obtained.", "points": ["-1.19 | -2.88 | 2.636 | –", "-0.94 | -2.29 | 1.457 | (5.522)", "-0.68 | -1.64 | 0.651 | 4.023", "-0.39 | -0.95 | 0.189 | 2.582", "0.00 | 0.00 | 0.000 | 1.211", "0.25 | 0.61 | 0.059 | 0.646", "0.50 | 1.21 | 0.217 | 0.274", "0.75 | 1.82 | 0.441 | 0.066", "1.00 | 2.42 | (0.643) | 0.000", "1.36 | 3.30 | (0.887) | 0.125", "1.80 | 4.36 | (1.410) | 0.579", "2.27 | 5.49 | – | 1.381", "2.77 | 6.72 | – | 2.588"]}, "host_crystal": {"primitive_cell_Å": ["0.0000 3.0398 0.0000", "-1.3888 0.0000 5.6410", "6.1283 -1.5199 0.0022"], "supercell_matrix": [[-2, -2, -1], [-4, 1, 0], [1, -1, -2]], "nearest_image_Å": 12.6, "means_over_directions_in_r²SCAN": {"optical_permittivity": 3.78, "static_permittivity": 11.0, "mean_longitudinal_optical_phonon_meV": 80}, "masses_of_one_band_and_valley_in_HSE06": {"electron": {"density_of_states": 0.27, "harmonic_mean": 0.27}, "hole": {"density_of_states": 3.7, "harmonic_mean": 3.6}}}, "notes_on_the_results": {"notes_with_values_in_HSE06_unless_they_name_another_method": ["This Zn_Ga–Zn_Ga(-1) lies 0.15 eV above the lowest that was found at that charge, and so is metastable. The level between the two charges' lowest states is at 1.71 eV from the valence band's edge.", "In the search for starts this pair at -2 lay above its separated parts at every Fermi level, so there it isn't bound, and would last only while they can't move.", "In HSE06 the level stops moving along the line before it reaches the valence band. An excited state, which an extended curve may follow, or other motions could still take it there, so this doesn't show that holes are captured slowly.", "In HSE06 the carrier changes its orbital on the defect between the minima. The curves keep to one orbital, so barriers beyond that change are less sure."]}, "run_times": ["HSE06 relaxation and search for lower electronic states in our DFT code, 4 runs (170 atoms): 28 to 54 s each on one H100.", "HSE06 in our DFT code: both charges' relaxations, the points of both curves, and the searches for lower electronic states (170 atoms): 230 s on one H100.", "HSE06 relaxation of the perfect supercell, and band edges in the primitive cell, in our DFT code (170 atoms): 19 s on one H200.", "HSE06 electron–phonon couplings with the band edges in our DFT code (170 atoms): 161 s on one H100.", "DD-r²SCAN in our DFT code: both charges' relaxations, the points of both curves, and the searches for lower electronic states (170 atoms): 251 s on one H100.", "DD-r²SCAN relaxation of the perfect supercell, and band edges in the primitive cell, in our DFT code (170 atoms): 17 s on one H200.", "HISS in our DFT code: both charges' relaxations, the points of both curves, and the searches for lower electronic states (170 atoms): 293 s on one H100.", "HISS relaxation of the perfect supercell, and band edges in the primitive cell, in our DFT code (170 atoms): 51 s on one H200.", "r²SCAN in our DFT code: both charges' relaxations, the points of both curves, and the searches for lower electronic states (170 atoms): 867 s on 32 vCPUs (Intel Xeon 6975P-C).", "r²SCAN relaxation of the perfect supercell, and band edges in the primitive cell, in our DFT code (170 atoms): 20 s on 32 vCPUs (AMD EPYC)."]}